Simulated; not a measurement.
{"formula": "Hf3Ni2RhGa3", "space_group": "P-62m", "property": "electric field gradients and quadrupole couplings", "method": {"name": "r²SCAN", "program": "our DFT code", "known_error": "In our tests on 74 crystals, 83 quadrupole couplings of various elements lay typically 10% from the measured ones, and within 25% four times in five, though small ones can be far off."}, "notes": ["The gradients are for atoms at rest. Vzz is the tensor's principal value of largest size. A coupling is the size of eQVzz/h, for the isotope's tabulated quadrupole moment Q (Stone, IAEA, INDC(NDS)-0833, 2021).", "Spin–orbit coupling is left out, which can move the gradients at and beside Hf. In our tests it moved some heavy elements' by next to nothing, and Bi's in Bi₂Se₃ by over half.", "The gradient at Ni is less sure than the known error says. In our repeats of gradients over 0.3 × 10²¹ V/m² that passed our other checks, our DFT code's and VASP's sizes differed by over a quarter at 17 of 48 sites of Ni and 12 of 44 of Ir, against 4% of all others."], "caution": "Some of these results are doubtful; see the notes after them.", "values": {"sites": {"Hf": {"Vzz_1e21_V_per_m2": -4.07, "asymmetry": 0.73, "isotope": "177Hf", "quadrupole_coupling_size_MHz": 332, "highest_NQR_line_MHz": 67.1}, "Ni": {"Vzz_1e21_V_per_m2": 5.76, "asymmetry": 0.0, "isotope": "61Ni", "quadrupole_coupling_size_MHz": 22.6, "highest_NQR_line_MHz": 11.3}, "Rh": {"Vzz_1e21_V_per_m2": 10.9, "asymmetry": 0.0}, "Ga": {"Vzz_1e21_V_per_m2": 3.61, "asymmetry": 0.05, "Vzz_axis": "along c", "isotope": "69Ga", "quadrupole_coupling_size_MHz": 14.9, "highest_NQR_line_MHz": 7.46}}}, "structure": {"cell": {"a": 6.972, "c": 3.352}, "sites": [["Hf", "3f", 0.399, 0, 0], ["Ni", "2d", "1/3", "2/3", 0.5], ["Rh", "1a", 0, 0, 0], ["Ga", "3g", 0.7236, 0, 0.5]], "relaxed_in": "r²SCAN", "starting_structure": "a calculated one from the Open Quantum Materials Database"}, "ground_state": {"method": "r²SCAN", "program": "our DFT code", "energy_above_hull_meV_per_atom": 22, "magnetic_order": "none"}, "notes_on_the_results": {"notes": ["By Löwdin's projections, Ga's p orbital along the axis of Vzz holds 0.81 electrons, and the two across it 0.90 each on average. These counts move charge from anions to cations, so they compare only between sites with like neighbours, and to about 0.03 electron. In our tests an imbalance of under 0.2 electron followed the gradient poorly.", "At Hf, Ni and Rh, a coarser mesh of k-points may change the gradient by up to a quarter, or by 0.04 × 10²¹ V/m² where it is small."]}, "run_times": {"this_property": ["Our DFT code, r²SCAN single point with electric field gradients (9 atoms, 3,456 k-points): 44 s on 16 vCPUs (AMD EPYC).", "Our DFT code, r²SCAN single point with electric field gradients (9 atoms, 1,539 k-points): 72 s on 4 vCPUs (AMD EPYC).", "Our DFT code, r²SCAN single point (9 atoms, 735 k-points): 48 s on 4 vCPUs (AMD EPYC).", "Together these used 20 vCPU-minutes."]}}